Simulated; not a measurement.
{"material": "α-FeSi₂ on AlGaN₂(0001)", "family": "contacts to nitride semiconductors", "design": {"semiconductor": "AlGaN2", "face": "(0001)", "contact": "alpha-FeSi2"}, "name": "α-FeSi₂ on AlGaN₂(0001)", "semiconductor": "AlGaN2", "semiconductor_face": "(0001)", "contact": "alpha-FeSi2", "contact_structure": "tetragonal", "contact_space_group": "P4/mmm", "spin": "none, so any magnetic order is left out", "terminating_element": null, "segregated_element": null, "method": "Periodic cells of alternating semiconductor and contact, each with two interfaces and its own orientation of the contact, which takes the strain. The learned potential PET-MAD chose each cell's endings and arrangement. Our DFT code then relaxed all but the semiconductor's middle in r²SCAN (PAW, 480 eV). A barrier joins r²SCAN's Fermi level to the bulk's HSE06 band edges through the electrostatic potential in that middle, with spin–orbit coupling in the valence edge. It is the named face's, and the interface energy is the mean of that face's and the opposite one's. The interface energy is against the bulk semiconductor and the strained contact, whose strain energy is the learned potential's, at the chemical potentials given, which are in the middle of any range that is left free, and against the pure element for any added atoms. That with no reservoir has each cell at the potentials that favour it least, of those that the two crystals allow with the difference between the two mixed elements held as given. A relaxation has settled once its forces are under 0.12 eV/Å and the next step promises under 0.03 eV, or once they are under 0.35 eV/Å and two steps have gained under 0.03 eV.", "check_against_measurements": {"summary": "This method failed its comparison with measurements on such contacts. Against published electron barriers of 13 contacts on GaN and AlN, it was 1.16 eV off (root mean square), though studies of n-type and p-type layers differ by more than that among themselves. Within one study, the difference between two contacts was 1.00 eV off, which is worse than the 0.42 eV of predicting none. AlGaN₂, BN, most compounds and interface energies are unchecked. That comparison came before the search was made to favour stoichiometric faces, and a rerun of most of its cases was still worse than predicting none. The calculated gaps of GaN and AlN are 3.15 and 5.61 eV, against a measured 3.43 (Liu et al., MRS Proceedings) and 6.02 (Physical Review B 82, 075208, 2010). So these values are this method's, and aren't known to be a real contact's.", "properties": {}}, "notes": ["across this face the ordered alloy is a stack of pure planes, and each face is tried with only three of its four endings, so which parent compound's layer the contact meets, and a surplus of up to a plane, needn't be a preference", "on this polar face the barrier is rough, as the potential's slope in the semiconductor's middle is followed in a straight line to the face", "every interface is clean and at 0 K; the search lets the outer 3 to 4 Å of each crystal mix, which for a reactive metal can take up most or all of the contact, as that may be only 11 Å thick", "the search is short and can miss the lowest arrangement, and the barriers have no image lowering or band bending", "the k-mesh is shifted to leave out the zone's centre, so states at a band's very edge aren't sampled; a negative barrier means that the Fermi level lies in the band, and its size is rough", "VASP supplied the band edges' small steps from the k-mesh to the true extrema, and the spin–orbit shift", "the two mixed elements' chemical potentials differ as the energies of formation of AlN and GaN do, or as nearly as the contact allows", "in choosing the cells, any more or less N than a stoichiometric face has was priced at whichever end of the semiconductor's range of chemical potentials favours it least", "AlGaN₂ is an ordered crystal, which stands for the alloy with equal parts", "the search could add or remove outer atoms, so the element that meets the contact needn't be the one that usually ends this face"], "electron_barrier_eV": 1.7, "hole_barrier_eV": 2.48, "hse06_band_gap_eV": 4.18, "interface_energy_J_per_m2": 1.11, "interface_energy_with_no_reservoir_J_per_m2": 1.19, "values_are": "means over the cells", "cells_without_a_result": 0, "barrier_standard_error_eV": 0.16, "barrier_standard_error_is": "from the 0.27 eV by which such a contact's cells usually scatter", "chemical_potentials_against_the_elements_eV": {"Al": -2.6, "Ga": -0.65, "N": -0.65, "Fe": -0.32, "Si": -0.16}, "cells": [{"contact_face": "(001)", "contact_strains_percent": [1.5, -2.3], "area_angstrom2": 42.8, "formula": "Al20Fe19Ga25N45Si35", "electron_barrier_eV": 1.54, "hole_barrier_eV": 2.64, "interface_energy_J_per_m2": 1.1, "rough_electron_barrier_at_the_opposite_face_eV": -0.43, "k_mesh": [6, 4, 1], "largest_force_eV_per_angstrom": 0.093, "relaxation_settled": true, "thickest_mixed_layer_angstrom": 0.0, "contact_atoms": 54, "contact_atoms_over_3.6_angstrom_from_the_semiconductors": 36, "structure_from_the_learned_potential": {"lattice_angstrom": [[0.0, 5.448, 0.0], [-7.864, -2.724, 0.0], [1.833, -1.24, 38.421]], "species": ["Si", "Si", "Si", "Si", "Si", "Si", "Fe", "Fe", "Fe", "Fe", "Fe", "Fe", "Si", "Si", "Si", "Si", "Si", "N", "N", "N", "N", "N", "Ga", "Ga", "Ga", "Ga", "Ga", "N", "N", "N", "N", "N", "Al", "Al", "Al", "Al", "Al", "N", "N", "N", "N", "N", "Ga", "Ga", "Ga", "Ga", "Ga", "N", "N", "N", "N", "N", "Al", "Al", "Al", "Al", "Al", "N", "N", "N", "N", "N", "Ga", "Ga", "Ga", "Ga", "Ga", "N", "N", "N", "N", "N", "Al", "Al", "Al", "Al", "Al", "N", "N", "N", "N", "N", "Ga", "Ga", "Ga", "Ga", "Ga", "N", "N", "N", "N", "N", "Al", "Al", "Al", "Al", "Al", "N", "N", "N", "N", "N", "Ga", "Ga", "Ga", "Ga", "Ga", "Fe", "Si", "Si", "Si", "Si", "Si", "Si", "Fe", "Fe", "Fe", "Fe", "Fe", "Fe", "Si", "Si", "Si", "Si", "Si", "Si", "Si", "Si", "Si", "Si", "Si", "Si", "Fe", "Fe", "Fe", "Fe", "Fe", "Fe", "Si", "Si", "Si", "Si", "Si", "Si"], "cartesian_positions_angstrom": [[-4.714, 2.75, -15.109], [-7.348, 2.747, -15.05], [-2.083, 2.748, -15.05], [-2.077, 0.018, -15.021], [-7.355, 0.018, -15.02], [-4.715, 0.018, -14.992], [-6.037, 1.427, -13.755], [-3.393, 1.428, -13.755], [-3.394, 4.061, -13.736], [-6.038, -1.388, -13.738], [-0.782, 4.106, -13.616], [-0.787, 1.382, -13.616], [-4.717, 2.719, -12.392], [-2.523, 0.039, -12.32], [-6.911, 0.037, -12.321], [-7.45, 2.752, -12.317], [-1.984, 2.752, -12.318], [-4.719, 2.706, -10.586], [-6.41, 0.014, -10.579], [-3.027, 0.014, -10.578], [-1.664, 2.729, -10.54], [-7.774, 2.728, -10.54], [-4.718, -0.887, -9.992], [-0.064, 1.799, -9.823], [-1.51, 4.523, -9.822], [-6.259, 1.802, -9.814], [-3.178, 1.802, -9.814], [-4.717, -0.897, -8.008], [-0.015, 1.812, -7.904], [-1.556, 4.536, -7.904], [-6.281, 1.814, -7.9], [-3.155, 1.815, -7.9], [-6.282, -0.007, -7.32], [-3.153, -0.007, -7.32], [-4.718, 2.743, -7.314], [-1.578, 2.721, -7.285], [-7.858, 2.722, -7.285], [-6.288, -0.003, -5.451], [-3.151, -0.003, -5.451], [-4.719, 2.734, -5.447], [-0.0, 0.0, -5.427], [-1.575, 2.724, -5.427], [-7.86, -0.905, -4.742], [-4.719, -0.906, -4.742], [-6.287, 1.815, -4.748], [-1.578, 4.543, -4.742], [-3.151, 1.815, -4.748], [-7.864, -0.908, -2.798], [-4.718, -0.908, -2.798], [-6.291, 1.816, -2.798], [-1.573, 4.54, -2.798], [-3.145, 1.816, -2.798], [-6.291, 0.0, -2.226], [-3.145, 0.0, -2.226], [-4.718, 2.724, -2.226], [0.0, 0.0, -2.226], [-1.573, 2.724, -2.226], [-6.291, 0.0, -0.334], [-3.145, 0.0, -0.334], [-4.718, 2.724, -0.334], [0.0, 0.0, -0.334], [-1.573, 2.724, -0.334], [-7.864, -0.908, 0.334], [-4.718, -0.908, 0.334], [-6.291, 1.816, 0.334], [-1.573, 4.54, 0.334], [-3.145, 1.816, 0.334], [-7.864, -0.908, 2.3], [-4.718, -0.908, 2.3], [-6.291, 1.816, 2.3], [-1.573, 4.54, 2.3], [-3.145, 1.816, 2.3], [-6.291, 0.0, 2.872], [-3.145, 0.0, 2.872], [-4.718, 2.724, 2.872], [0.0, 0.0, 2.872], [-1.573, 2.724, 2.872], [-6.294, -0.001, 4.769], [-3.144, 0.002, 4.774], [-4.717, 2.723, 4.769], [-0.004, 0.002, 4.774], [-1.574, 2.729, 4.775], [-7.866, -0.906, 5.423], [-4.719, -0.908, 5.416], [-6.291, 1.816, 5.416], [-1.574, 4.543, 5.431], [-3.145, 1.818, 5.424], [-6.287, 1.816, 7.384], [-4.721, -0.908, 7.385], [-0.003, 1.816, 7.404], [-3.142, 1.816, 7.405], [-1.573, 4.545, 7.425], [-1.572, 2.723, 7.954], [-6.288, 0.004, 7.943], [-4.721, 2.728, 7.943], [-7.844, 2.724, 7.953], [-3.165, 0.0, 7.955], [-6.284, -0.003, 9.839], [-4.727, 2.722, 9.839], [-7.814, 2.72, 9.873], [-3.197, -0.003, 9.877], [-1.573, 2.721, 9.871], [-1.574, 4.619, 10.442], [-3.201, 1.804, 10.507], [-7.808, -0.922, 10.508], [-6.242, 1.771, 10.578], [-4.77, -0.952, 10.579], [-1.572, 2.849, 11.986], [-5.558, 1.534, 13.029], [-5.44, -1.192, 13.029], [-0.245, 1.521, 13.163], [-2.893, 1.52, 13.168], [-0.284, 4.223, 13.179], [-2.856, 4.222, 13.184], [-6.808, 2.886, 14.498], [-4.194, 0.163, 14.5], [-6.774, 0.155, 14.592], [-4.228, 2.879, 14.596], [-1.569, 2.869, 14.616], [-1.568, 0.156, 14.662], [-5.5, 1.519, 15.928], [-5.5, -1.204, 15.927], [-2.895, 4.239, 15.935], [-0.241, 4.237, 15.934], [-0.242, 1.525, 15.943], [-2.892, 1.524, 15.944], [-5.504, -1.214, 18.269], [-0.256, 1.509, 18.274], [-2.886, 1.509, 18.277], [-5.502, 1.509, 18.27], [-0.254, 4.234, 18.27], [-2.886, 4.234, 18.273], [-6.811, 0.148, 19.653], [-1.568, 2.875, 19.657], [-4.195, 2.875, 19.65], [-6.812, 2.872, 19.66], [-1.568, 0.144, 19.65], [-4.194, 0.144, 19.66], [-5.506, -1.213, 21.051], [-0.253, 1.512, 21.035], [-2.88, 1.513, 21.009], [-5.509, 1.512, 21.036], [-0.256, 4.235, 21.049], [-2.88, 4.233, 21.059]]}, "structure_relaxed_in_r2scan": {"lattice_angstrom": [[0.0, 5.448, 0.0], [-7.864, -2.724, 0.0], [1.836, -1.221, 38.472]], "species": ["Si", "Si", "Si", "Si", "Si", "Si", "Fe", "Fe", "Fe", "Fe", "Fe", "Fe", "Si", "Si", "Si", "Si", "Si", "N", "N", "N", "N", "N", "Ga", "Ga", "Ga", "Ga", "Ga", "N", "N", "N", "N", "N", "Al", "Al", "Al", "Al", "Al", "N", "N", "N", "N", "N", "Ga", "Ga", "Ga", "Ga", "Ga", "N", "N", "N", "N", "N", "Al", "Al", "Al", "Al", "Al", "N", "N", "N", "N", "N", "Ga", "Ga", "Ga", "Ga", "Ga", "N", "N", "N", "N", "N", "Al", "Al", "Al", "Al", "Al", "N", "N", "N", "N", "N", "Ga", "Ga", "Ga", "Ga", "Ga", "N", "N", "N", "N", "N", "Al", "Al", "Al", "Al", "Al", "N", "N", "N", "N", "N", "Ga", "Ga", "Ga", "Ga", "Ga", "Fe", "Si", "Si", "Si", "Si", "Si", "Si", "Fe", "Fe", "Fe", "Fe", "Fe", "Fe", "Si", "Si", "Si", "Si", "Si", "Si", "Si", "Si", "Si", "Si", "Si", "Si", "Fe", "Fe", "Fe", "Fe", "Fe", "Fe", "Si", "Si", "Si", "Si", "Si", "Si"], "cartesian_positions_angstrom": [[-4.717, 2.751, -15.1], [-7.353, 2.749, -15.057], [-2.083, 2.751, -15.057], [-2.089, 0.017, -15.038], [-7.347, 0.019, -15.039], [-4.717, 0.018, -15.012], [-6.046, 1.43, -13.748], [-3.388, 1.43, -13.746], [-3.389, 4.06, -13.728], [-6.048, -1.388, -13.727], [-0.785, 4.11, -13.574], [-0.786, 1.386, -13.585], [-4.717, 2.711, -12.383], [-2.477, 0.039, -12.329], [-6.96, 0.041, -12.33], [-7.432, 2.754, -12.312], [-2.003, 2.749, -12.312], [-4.718, 2.702, -10.535], [-6.418, 0.013, -10.547], [-3.018, 0.012, -10.547], [-1.666, 2.724, -10.495], [-7.77, 2.725, -10.495], [-4.718, -0.883, -10.025], [-0.066, 1.795, -9.822], [-1.505, 4.518, -9.823], [-6.258, 1.796, -9.808], [-3.178, 1.796, -9.808], [-4.718, -0.894, -7.991], [-0.018, 1.81, -7.883], [-1.555, 4.534, -7.883], [-6.282, 1.814, -7.875], [-3.154, 1.813, -7.875], [-6.282, -0.009, -7.328], [-3.154, -0.009, -7.328], [-4.718, 2.746, -7.324], [-1.578, 2.72, -7.29], [-7.858, 2.72, -7.29], [-6.287, -0.005, -5.439], [-3.149, -0.005, -5.439], [-4.718, 2.734, -5.436], [0.001, -0.001, -5.415], [-1.574, 2.723, -5.415], [-7.86, -0.907, -4.749], [-4.718, -0.907, -4.748], [-6.286, 1.813, -4.756], [-1.576, 4.541, -4.749], [-3.15, 1.813, -4.756], [-7.864, -0.908, -2.798], [-4.718, -0.908, -2.798], [-6.291, 1.816, -2.798], [-1.573, 4.54, -2.798], [-3.145, 1.816, -2.798], [-6.291, 0.0, -2.226], [-3.145, 0.0, -2.226], [-4.718, 2.724, -2.226], [0.0, 0.0, -2.226], [-1.573, 2.724, -2.226], [-6.291, 0.0, -0.334], [-3.145, 0.0, -0.334], [-4.718, 2.724, -0.334], [0.0, 0.0, -0.334], [-1.573, 2.724, -0.334], [-7.864, -0.908, 0.334], [-4.718, -0.908, 0.334], [-6.291, 1.816, 0.334], [-1.573, 4.54, 0.334], [-3.145, 1.816, 0.334], [-7.864, -0.908, 2.3], [-4.718, -0.908, 2.3], [-6.291, 1.816, 2.3], [-1.573, 4.54, 2.3], [-3.145, 1.816, 2.3], [-6.291, 0.0, 2.872], [-3.145, 0.0, 2.872], [-4.718, 2.724, 2.872], [0.0, 0.0, 2.872], [-1.573, 2.724, 2.872], [-6.293, -0.004, 4.756], [-3.142, -0.001, 4.759], [-4.715, 2.72, 4.756], [-0.003, -0.001, 4.759], [-1.572, 2.726, 4.761], [-7.866, -0.91, 5.432], [-4.718, -0.91, 5.422], [-6.291, 1.814, 5.422], [-1.572, 4.54, 5.441], [-3.142, 1.814, 5.432], [-6.286, 1.811, 7.369], [-4.721, -0.913, 7.369], [-0.003, 1.811, 7.388], [-3.141, 1.811, 7.388], [-1.572, 4.542, 7.41], [-1.572, 2.719, 7.978], [-6.288, -0.002, 7.959], [-4.719, 2.722, 7.959], [-7.841, 2.719, 7.974], [-3.166, -0.006, 7.974], [-6.287, -0.015, 9.829], [-4.72, 2.709, 9.829], [-7.805, 2.707, 9.873], [-3.202, -0.017, 9.873], [-1.572, 2.716, 9.863], [-1.572, 4.617, 10.474], [-3.195, 1.793, 10.531], [-7.811, -0.931, 10.53], [-6.224, 1.752, 10.625], [-4.783, -0.972, 10.625], [-1.571, 2.849, 11.975], [-5.554, 1.542, 13.055], [-5.451, -1.185, 13.055], [-0.244, 1.525, 13.178], [-2.896, 1.524, 13.176], [-0.289, 4.236, 13.189], [-2.851, 4.236, 13.19], [-6.826, 2.896, 14.493], [-4.178, 0.171, 14.488], [-6.776, 0.165, 14.594], [-4.227, 2.887, 14.594], [-1.57, 2.88, 14.625], [-1.57, 0.162, 14.657], [-5.502, 1.526, 15.944], [-5.501, -1.198, 15.943], [-2.895, 4.25, 15.954], [-0.246, 4.249, 15.955], [-0.245, 1.525, 15.958], [-2.896, 1.524, 15.957], [-5.503, -1.199, 18.288], [-0.257, 1.524, 18.293], [-2.886, 1.524, 18.291], [-5.5, 1.525, 18.288], [-0.255, 4.25, 18.291], [-2.885, 4.251, 18.291], [-6.812, 0.164, 19.678], [-1.57, 2.889, 19.685], [-4.193, 2.889, 19.671], [-6.814, 2.887, 19.695], [-1.57, 0.161, 19.677], [-4.191, 0.161, 19.691], [-5.503, -1.199, 21.084], [-0.256, 1.527, 21.073], [-2.881, 1.527, 21.056], [-5.506, 1.526, 21.073], [-0.259, 4.248, 21.084], [-2.882, 4.246, 21.098]]}}, {"contact_face": "(001)", "contact_strains_percent": [2.5, 1.5], "area_angstrom2": 60.0, "formula": "Al28Fe25Ga35N63Si46", "electron_barrier_eV": 1.87, "hole_barrier_eV": 2.31, "interface_energy_J_per_m2": 1.17, "rough_electron_barrier_at_the_opposite_face_eV": -0.69, "k_mesh": [6, 2, 1], "largest_force_eV_per_angstrom": 0.071, "relaxation_settled": true, "thickest_mixed_layer_angstrom": 0.0, "contact_atoms": 71, "contact_atoms_over_3.6_angstrom_from_the_semiconductors": 48, "structure_from_the_learned_potential": {"lattice_angstrom": [[0.0, 5.448, 0.0], [-11.009, -2.724, 0.0], [0.972, -1.182, 38.225]], "species": ["Si", "Si", "Si", "Si", "Si", "Si", "Si", "Si", "Fe", "Fe", "Fe", "Fe", "Fe", "Fe", "Fe", "Fe", "Si", "Si", "Si", "Si", "Si", "Si", "Si", "N", "N", "N", "N", "N", "N", "N", "Ga", "Ga", "Ga", "Ga", "Ga", "Ga", "Ga", "N", "N", "N", "N", "N", "N", "N", "Al", "Al", "Al", "Al", "Al", "Al", "Al", "N", "N", "N", "N", "N", "N", "N", "Ga", "Ga", "Ga", "Ga", "Ga", "Ga", "Ga", "N", "N", "N", "N", "N", "N", "N", "Al", "Al", "Al", "Al", "Al", "Al", "Al", "N", "N", "N", "N", "N", "N", "N", "Ga", "Ga", "Ga", "Ga", "Ga", "Ga", "Ga", "N", "N", "N", "N", "N", "N", "N", "Al", "Al", "Al", "Al", "Al", "Al", "Al", "N", "N", "N", "N", "N", "N", "N", "Ga", "Ga", "Ga", "Ga", "Ga", "Ga", "Ga", "N", "N", "N", "N", "N", "N", "N", "Al", "Al", "Al", "Al", "Al", "Al", "Al", "N", "N", "N", "N", "N", "N", "N", "Ga", "Ga", "Ga", "Ga", "Ga", "Ga", "Ga", "Fe", "Si", "Si", "Si", "Si", "Si", "Si", "Si", "Fe", "Fe", "Fe", "Fe", "Fe", "Fe", "Fe", "Fe", "Si", "Si", "Si", "Si", "Si", "Si", "Si", "Si", "Si", "Si", "Si", "Si", "Si", "Si", "Si", "Si", "Fe", "Fe", "Fe", "Fe", "Fe", "Fe", "Fe", "Fe", "Si", "Si", "Si", "Si", "Si", "Si", "Si", "Si"], "cartesian_positions_angstrom": [[-4.513, 2.741, -15.085], [-1.769, 2.742, -15.083], [-7.281, 2.74, -15.06], [-10.015, 0.018, -15.058], [-9.988, 2.738, -15.031], [-7.308, 0.012, -15.033], [-1.742, 0.012, -14.988], [-4.542, 0.012, -14.988], [-5.927, 1.421, -13.765], [-0.358, 1.422, -13.763], [-0.358, 4.057, -13.748], [-5.929, -1.393, -13.753], [-3.142, 1.425, -13.71], [-3.144, 4.046, -13.698], [-8.644, 1.375, -13.663], [-8.651, -1.349, -13.66], [-4.593, 2.73, -12.41], [-1.697, 2.729, -12.41], [-7.429, 2.746, -12.358], [-9.868, 0.023, -12.358], [-10.455, 2.754, -12.34], [-6.843, 0.027, -12.343], [-3.136, 0.018, -12.133], [-4.688, 2.721, -10.603], [-1.605, 2.722, -10.602], [-6.416, 0.008, -10.58], [-10.884, 2.734, -10.578], [-9.544, 0.005, -10.573], [-7.756, 2.728, -10.573], [-3.145, 0.013, -10.43], [-4.806, -0.922, -9.883], [-1.484, 4.526, -9.881], [-7.95, -0.926, -9.85], [-9.35, 1.798, -9.849], [-0.047, 1.803, -9.837], [-6.245, 1.801, -9.837], [-3.146, 1.867, -9.804], [-4.738, -0.909, -7.949], [-1.552, 4.538, -7.948], [-7.885, -0.912, -7.925], [-9.414, 1.812, -7.924], [-0.014, 1.813, -7.915], [-6.276, 1.813, -7.916], [-3.145, 1.83, -7.898], [-3.146, -0.004, -7.332], [-6.301, -0.003, -7.307], [-10.998, 2.721, -7.306], [-9.444, -0.002, -7.298], [-7.856, 2.722, -7.298], [-4.721, 2.731, -7.29], [-1.57, 2.731, -7.289], [-9.44, 0.001, -5.438], [-6.294, -0.001, -5.444], [-7.862, 2.725, -5.438], [-3.147, -0.003, -5.46], [-4.72, 2.728, -5.433], [0.001, -0.001, -5.444], [-1.573, 2.728, -5.432], [-11.01, -0.908, -4.741], [-7.865, -0.907, -4.742], [-9.436, 1.817, -4.742], [-4.718, -0.904, -4.744], [-6.292, 1.816, -4.742], [-1.574, 4.544, -4.744], [-3.146, 1.813, -4.746], [-11.009, -0.908, -2.798], [-7.864, -0.908, -2.798], [-9.436, 1.816, -2.798], [-4.718, -0.908, -2.798], [-6.291, 1.816, -2.798], [-1.573, 4.54, -2.798], [-3.145, 1.816, -2.798], [-9.436, 0.0, -2.226], [-6.291, 0.0, -2.226], [-7.864, 2.724, -2.226], [-3.145, 0.0, -2.226], [-4.718, 2.724, -2.226], [0.0, 0.0, -2.226], [-1.573, 2.724, -2.226], [-9.436, 0.0, -0.334], [-6.291, 0.0, -0.334], [-7.864, 2.724, -0.334], [-3.145, 0.0, -0.334], [-4.718, 2.724, -0.334], [0.0, 0.0, -0.334], [-1.573, 2.724, -0.334], [-11.009, -0.908, 0.334], [-7.864, -0.908, 0.334], [-9.436, 1.816, 0.334], [-4.718, -0.908, 0.334], [-6.291, 1.816, 0.334], [-1.573, 4.54, 0.334], [-3.145, 1.816, 0.334], [-11.009, -0.908, 2.3], [-7.864, -0.908, 2.3], [-9.436, 1.816, 2.3], [-4.718, -0.908, 2.3], [-6.291, 1.816, 2.3], [-1.573, 4.54, 2.3], [-3.145, 1.816, 2.3], [-9.436, 0.0, 2.872], [-6.291, 0.0, 2.872], [-7.864, 2.724, 2.872], [-3.145, 0.0, 2.872], [-4.718, 2.724, 2.872], [0.0, 0.0, 2.872], [-1.573, 2.724, 2.872], [-9.439, -0.003, 4.772], [-6.293, -0.001, 4.781], [-7.868, 2.727, 4.776], [-3.143, 0.003, 4.772], [-4.716, 2.728, 4.772], [-0.0, 0.0, 4.769], [-1.574, 2.724, 4.772], [-11.013, -0.911, 5.426], [-7.872, -0.906, 5.423], [-9.444, 1.812, 5.419], [-4.709, -0.904, 5.419], [-6.29, 1.824, 5.409], [-1.569, 4.54, 5.425], [-3.144, 1.818, 5.424], [-9.441, 1.8, 7.391], [-6.289, 1.829, 7.387], [-0.006, 1.808, 7.4], [-1.561, 4.539, 7.396], [-3.149, 1.82, 7.404], [-4.702, -0.897, 7.408], [-7.875, -0.907, 7.428], [-6.281, 0.014, 7.902], [-7.88, 2.703, 7.926], [-4.716, 2.733, 7.944], [-9.47, 0.0, 7.968], [-1.573, 2.727, 7.956], [-3.112, 0.008, 7.959], [-11.0, 2.718, 7.97], [-6.295, 0.023, 9.82], [-7.894, 2.704, 9.842], [-1.576, 2.722, 9.849], [-10.969, 2.702, 9.862], [-4.733, 2.737, 9.847], [-3.074, 0.014, 9.88], [-9.474, -0.027, 9.92], [-7.866, -0.924, 10.276], [-4.682, -0.818, 10.45], [-6.352, 1.808, 10.49], [-3.117, 1.826, 10.526], [-1.489, 4.5, 10.597], [-0.069, 1.76, 10.595], [-9.438, 1.795, 10.642], [-4.841, 2.872, 11.969], [-0.843, 4.295, 13.025], [-0.574, 1.589, 13.041], [-9.106, 1.641, 13.062], [-6.269, 1.581, 13.129], [-3.488, 1.589, 13.148], [-6.308, -1.248, 13.125], [-3.603, 4.28, 13.173], [-7.636, 0.223, 14.351], [-2.179, 0.22, 14.421], [-10.464, 0.25, 14.512], [-10.476, -2.531, 14.522], [-2.141, 2.934, 14.538], [-7.676, 2.902, 14.538], [-4.901, 2.914, 14.573], [-4.898, 0.2, 14.602], [-9.054, -1.131, 15.699], [-9.041, 1.546, 15.774], [-0.771, 4.313, 15.81], [-0.776, 1.57, 15.806], [-6.33, -1.155, 15.795], [-6.352, 1.55, 15.801], [-3.511, 4.286, 15.834], [-3.521, 1.572, 15.841], [-9.051, -1.156, 18.077], [-0.793, 1.559, 18.135], [-3.532, 1.557, 18.151], [-6.306, 1.554, 18.125], [-9.049, 1.555, 18.112], [-0.794, 4.289, 18.139], [-3.535, 4.287, 18.149], [-6.309, -1.161, 18.12], [-10.418, 0.2, 19.489], [-2.164, 2.926, 19.501], [-4.926, 2.924, 19.494], [-7.679, 2.924, 19.472], [-10.419, -2.525, 19.489], [-2.164, 0.196, 19.511], [-4.927, 0.196, 19.49], [-7.678, 0.197, 19.488], [-9.04, -1.162, 20.838], [-0.782, 1.565, 20.837], [-3.549, 1.564, 20.837], [-6.316, 1.565, 20.838], [-9.041, 1.564, 20.852], [-0.781, 4.285, 20.878], [-3.547, 4.284, 20.88], [-6.312, -1.163, 20.852]]}, "structure_relaxed_in_r2scan": {"lattice_angstrom": [[0.0, 5.448, 0.0], [-11.009, -2.724, 0.0], [0.921, -1.175, 38.279]], "species": ["Si", "Si", "Si", "Si", "Si", "Si", "Si", "Si", "Fe", "Fe", "Fe", "Fe", "Fe", "Fe", "Fe", "Fe", "Si", "Si", "Si", "Si", "Si", "Si", "Si", "N", "N", "N", "N", "N", "N", "N", "Ga", "Ga", "Ga", "Ga", "Ga", "Ga", "Ga", "N", "N", "N", "N", "N", "N", "N", "Al", "Al", "Al", "Al", "Al", "Al", "Al", "N", "N", "N", "N", "N", "N", "N", "Ga", "Ga", "Ga", "Ga", "Ga", "Ga", "Ga", "N", "N", "N", "N", "N", "N", "N", "Al", "Al", "Al", "Al", "Al", "Al", "Al", "N", "N", "N", "N", "N", "N", "N", "Ga", "Ga", "Ga", "Ga", "Ga", "Ga", "Ga", "N", "N", "N", "N", "N", "N", "N", "Al", "Al", "Al", "Al", "Al", "Al", "Al", "N", "N", "N", "N", "N", "N", "N", "Ga", "Ga", "Ga", "Ga", "Ga", "Ga", "Ga", "N", "N", "N", "N", "N", "N", "N", "Al", "Al", "Al", "Al", "Al", "Al", "Al", "N", "N", "N", "N", "N", "N", "N", "Ga", "Ga", "Ga", "Ga", "Ga", "Ga", "Ga", "Fe", "Si", "Si", "Si", "Si", "Si", "Si", "Si", "Fe", "Fe", "Fe", "Fe", "Fe", "Fe", "Fe", "Fe", "Si", "Si", "Si", "Si", "Si", "Si", "Si", "Si", "Si", "Si", "Si", "Si", "Si", "Si", "Si", "Si", "Fe", "Fe", "Fe", "Fe", "Fe", "Fe", "Fe", "Fe", "Si", "Si", "Si", "Si", "Si", "Si", "Si", "Si"], "cartesian_positions_angstrom": [[-4.516, 2.75, -15.072], [-1.776, 2.749, -15.073], [-7.29, 2.751, -15.066], [-10.012, 0.026, -15.07], [-9.997, 2.749, -15.055], [-7.305, 0.024, -15.053], [-1.747, 0.021, -15.009], [-4.545, 0.022, -15.007], [-5.95, 1.428, -13.749], [-0.342, 1.428, -13.751], [-0.344, 4.069, -13.746], [-5.948, -1.378, -13.746], [-3.146, 1.435, -13.686], [-3.145, 4.056, -13.68], [-8.653, 1.391, -13.602], [-8.648, -1.333, -13.599], [-4.614, 2.734, -12.41], [-1.678, 2.734, -12.411], [-7.399, 2.753, -12.348], [-9.902, 0.03, -12.348], [-10.372, 2.757, -12.359], [-6.929, 0.032, -12.359], [-3.146, 0.026, -12.137], [-4.692, 2.719, -10.548], [-1.599, 2.719, -10.548], [-6.428, 0.006, -10.539], [-10.872, 2.73, -10.539], [-9.549, 0.003, -10.518], [-7.751, 2.727, -10.517], [-3.146, 0.011, -10.395], [-4.814, -0.924, -9.898], [-1.478, 4.524, -9.898], [-7.956, -0.93, -9.849], [-9.344, 1.794, -9.849], [-0.048, 1.792, -9.835], [-6.242, 1.792, -9.835], [-3.145, 1.865, -9.813], [-4.741, -0.907, -7.931], [-1.55, 4.541, -7.931], [-7.889, -0.915, -7.896], [-9.411, 1.809, -7.896], [-0.016, 1.811, -7.887], [-6.275, 1.811, -7.887], [-3.146, 1.832, -7.879], [-3.145, -0.003, -7.347], [-6.303, -0.005, -7.314], [-10.997, 2.719, -7.314], [-9.446, -0.004, -7.303], [-7.854, 2.72, -7.303], [-4.72, 2.732, -7.302], [-1.571, 2.732, -7.302], [-9.439, -0.001, -5.423], [-6.293, -0.003, -5.43], [-7.86, 2.723, -5.423], [-3.145, -0.004, -5.452], [-4.718, 2.728, -5.423], [0.003, -0.003, -5.43], [-1.573, 2.728, -5.423], [-11.01, -0.91, -4.748], [-7.864, -0.909, -4.747], [-9.435, 1.815, -4.747], [-4.716, -0.905, -4.75], [-6.289, 1.814, -4.748], [-1.574, 4.543, -4.75], [-3.145, 1.812, -4.754], [-11.009, -0.908, -2.798], [-7.864, -0.908, -2.798], [-9.436, 1.816, -2.798], [-4.718, -0.908, -2.798], [-6.291, 1.816, -2.798], [-1.573, 4.54, -2.798], [-3.145, 1.816, -2.798], [-9.436, 0.0, -2.226], [-6.291, 0.0, -2.226], [-7.864, 2.724, -2.226], [-3.145, 0.0, -2.226], [-4.718, 2.724, -2.226], [0.0, 0.0, -2.226], [-1.573, 2.724, -2.226], [-9.436, 0.0, -0.334], [-6.291, 0.0, -0.334], [-7.864, 2.724, -0.334], [-3.145, 0.0, -0.334], [-4.718, 2.724, -0.334], [0.0, 0.0, -0.334], [-1.573, 2.724, -0.334], [-11.009, -0.908, 0.334], [-7.864, -0.908, 0.334], [-9.436, 1.816, 0.334], [-4.718, -0.908, 0.334], [-6.291, 1.816, 0.334], [-1.573, 4.54, 0.334], [-3.145, 1.816, 0.334], [-11.009, -0.908, 2.3], [-7.864, -0.908, 2.3], [-9.436, 1.816, 2.3], [-4.718, -0.908, 2.3], [-6.291, 1.816, 2.3], [-1.573, 4.54, 2.3], [-3.145, 1.816, 2.3], [-9.436, 0.0, 2.872], [-6.291, 0.0, 2.872], [-7.864, 2.724, 2.872], [-3.145, 0.0, 2.872], [-4.718, 2.724, 2.872], [0.0, 0.0, 2.872], [-1.573, 2.724, 2.872], [-9.432, -0.004, 4.751], [-6.286, -0.002, 4.759], [-7.863, 2.723, 4.755], [-3.135, 0.001, 4.752], [-4.71, 2.726, 4.752], [0.011, -0.001, 4.754], [-1.563, 2.721, 4.755], [-10.999, -0.912, 5.445], [-7.867, -0.909, 5.436], [-9.433, 1.805, 5.442], [-4.703, -0.905, 5.429], [-6.285, 1.823, 5.422], [-1.56, 4.539, 5.432], [-3.137, 1.816, 5.433], [-9.424, 1.789, 7.391], [-6.281, 1.828, 7.37], [0.015, 1.808, 7.394], [-1.548, 4.538, 7.375], [-3.137, 1.82, 7.382], [-4.69, -0.899, 7.383], [-7.862, -0.911, 7.393], [-6.277, 0.006, 7.919], [-7.867, 2.714, 7.963], [-4.707, 2.731, 7.967], [-9.438, -0.016, 8.03], [-1.558, 2.726, 7.974], [-3.098, 0.005, 7.976], [-10.984, 2.713, 7.994], [-6.272, 0.012, 9.793], [-7.879, 2.708, 9.845], [-1.567, 2.716, 9.838], [-10.952, 2.692, 9.854], [-4.728, 2.74, 9.84], [-3.05, 0.012, 9.868], [-9.431, -0.059, 9.952], [-7.805, -0.939, 10.488], [-4.662, -0.809, 10.467], [-6.347, 1.788, 10.494], [-3.113, 1.826, 10.541], [-1.464, 4.489, 10.635], [-0.058, 1.746, 10.644], [-9.422, 1.784, 10.668], [-4.854, 2.88, 11.932], [-0.881, 4.294, 13.054], [-0.633, 1.61, 13.06], [-9.18, 1.658, 13.086], [-6.308, 1.591, 13.118], [-3.523, 1.586, 13.139], [-6.415, -1.246, 13.045], [-3.637, 4.29, 13.161], [-7.685, 0.232, 14.342], [-2.241, 0.221, 14.407], [-10.518, 0.262, 14.533], [-10.546, -2.531, 14.531], [-2.202, 2.936, 14.537], [-7.71, 2.897, 14.517], [-4.955, 2.928, 14.547], [-4.962, 0.202, 14.55], [-9.106, -1.135, 15.709], [-9.092, 1.556, 15.785], [-0.833, 4.315, 15.833], [-0.832, 1.574, 15.826], [-6.384, -1.148, 15.796], [-6.399, 1.546, 15.803], [-3.578, 4.298, 15.838], [-3.592, 1.566, 15.84], [-9.103, -1.148, 18.099], [-0.852, 1.577, 18.162], [-3.594, 1.569, 18.171], [-6.355, 1.568, 18.148], [-9.103, 1.572, 18.136], [-0.853, 4.298, 18.168], [-3.598, 4.302, 18.172], [-6.361, -1.148, 18.143], [-10.477, 0.212, 19.526], [-2.224, 2.939, 19.539], [-4.98, 2.937, 19.534], [-7.733, 2.936, 19.512], [-10.48, -2.513, 19.526], [-2.224, 0.21, 19.549], [-4.979, 0.21, 19.534], [-7.731, 0.21, 19.526], [-9.096, -1.152, 20.869], [-0.843, 1.574, 20.878], [-3.604, 1.576, 20.882], [-6.367, 1.576, 20.874], [-9.097, 1.574, 20.88], [-0.841, 4.296, 20.913], [-3.603, 4.296, 20.916], [-6.365, -1.152, 20.883]]}}, {"contact_face": "(001)", "contact_strains_percent": [5.3, -3.1], "area_angstrom2": 51.4, "formula": "Al24Fe22Ga30N54Si41", "electron_barrier_eV": 1.69, "hole_barrier_eV": 2.5, "interface_energy_J_per_m2": 1.06, "rough_electron_barrier_at_the_opposite_face_eV": -0.58, "k_mesh": [4, 4, 1], "largest_force_eV_per_angstrom": 0.106, "relaxation_settled": true, "thickest_mixed_layer_angstrom": 0.0, "contact_atoms": 63, "contact_atoms_over_3.6_angstrom_from_the_semiconductors": 42, "structure_from_the_learned_potential": {"lattice_angstrom": [[-6.291, 0.0, 0.0], [1.573, -8.172, 0.0], [0.339, -3.668, 38.357]], "species": ["Si", "Si", "Si", "Si", "Si", "Si", "Si", "Fe", "Fe", "Fe", "Fe", "Fe", "Fe", "Fe", "Si", "Si", "Si", "Si", "Si", "Si", "N", "N", "N", "N", "N", "N", "Ga", "Ga", "Ga", "Ga", "Ga", "Ga", "N", "N", "N", "N", "N", "N", "Al", "Al", "Al", "Al", "Al", "Al", "N", "N", "N", "N", "N", "N", "Ga", "Ga", "Ga", "Ga", "Ga", "Ga", "N", "N", "N", "N", "N", "N", "Al", "Al", "Al", "Al", "Al", "Al", "N", "N", "N", "N", "N", "N", "Ga", "Ga", "Ga", "Ga", "Ga", "Ga", "N", "N", "N", "N", "N", "N", "Al", "Al", "Al", "Al", "Al", "Al", "N", "N", "N", "N", "N", "N", "Ga", "Ga", "Ga", "Ga", "Ga", "Ga", "N", "N", "N", "N", "N", "N", "Al", "Al", "Al", "Al", "Al", "Al", "N", "N", "N", "N", "N", "N", "Ga", "Ga", "Ga", "Ga", "Ga", "Ga", "Fe", "Si", "Si", "Si", "Si", "Si", "Si", "Si", "Fe", "Fe", "Fe", "Fe", "Fe", "Fe", "Fe", "Si", "Si", "Si", "Si", "Si", "Si", "Si", "Si", "Si", "Si", "Si", "Si", "Si", "Si", "Fe", "Fe", "Fe", "Fe", "Fe", "Fe", "Fe", "Si", "Si", "Si", "Si", "Si", "Si", "Si"], "cartesian_positions_angstrom": [[1.422, -8.006, -15.097], [0.125, -5.65, -15.095], [-5.095, -2.16, -15.05], [-1.217, -3.317, -15.046], [-3.716, -4.459, -15.031], [-2.593, -1.018, -15.027], [-2.366, -6.824, -15.0], [-4.322, -6.25, -13.764], [-0.413, -7.403, -13.751], [-4.557, -0.437, -13.747], [-1.757, -5.035, -13.734], [0.666, -3.908, -13.69], [-0.68, -1.568, -13.679], [-3.161, -2.736, -13.608], [0.028, -5.639, -12.389], [1.542, -8.001, -12.377], [-1.378, -3.155, -12.321], [-4.963, -2.32, -12.32], [-3.43, -4.923, -12.311], [-2.921, -0.553, -12.304], [-0.006, -5.498, -10.596], [-4.704, -8.123, -10.575], [-3.092, -0.118, -10.566], [-3.222, -5.342, -10.57], [-1.52, -2.825, -10.548], [-4.788, -2.633, -10.542], [-1.612, -6.378, -9.97], [-1.493, -0.962, -9.85], [-4.73, -6.338, -9.836], [-3.17, -3.55, -9.828], [0.031, -3.689, -9.822], [-4.722, -0.858, -9.809], [-1.588, -6.363, -7.998], [-1.552, -0.921, -7.924], [-4.722, -6.356, -7.916], [-3.152, -3.612, -7.909], [0.009, -3.649, -7.904], [-4.72, -0.897, -7.896], [-3.144, -5.447, -7.324], [-1.564, -8.166, -7.323], [-0.015, -5.463, -7.314], [-1.566, -2.728, -7.295], [1.574, -8.167, -7.288], [-4.722, -2.72, -7.285], [-3.144, -5.448, -5.454], [-4.721, -2.723, -5.427], [-0.009, -5.452, -5.448], [-1.573, -2.723, -5.434], [-1.568, -8.168, -5.454], [-0.001, 0.003, -5.43], [-4.72, -6.35, -4.747], [-0.002, -3.636, -4.742], [-1.576, -6.357, -4.744], [-3.145, -3.634, -4.744], [-4.714, -0.903, -4.744], [-1.574, -0.906, -4.742], [-4.718, -6.356, -2.798], [0.0, -3.632, -2.798], [-1.573, -6.356, -2.798], [-3.145, -3.632, -2.798], [-4.718, -0.908, -2.798], [-1.573, -0.908, -2.798], [-3.145, -5.448, -2.226], [-4.718, -2.724, -2.226], [0.0, -5.448, -2.226], [-1.573, -2.724, -2.226], [-1.573, -8.172, -2.226], [0.0, 0.0, -2.226], [-3.145, -5.448, -0.334], [-4.718, -2.724, -0.334], [0.0, -5.448, -0.334], [-1.573, -2.724, -0.334], [-1.573, -8.172, -0.334], [0.0, 0.0, -0.334], [-4.718, -6.356, 0.334], [0.0, -3.632, 0.334], [-1.573, -6.356, 0.334], [-3.145, -3.632, 0.334], [-4.718, -0.908, 0.334], [-1.573, -0.908, 0.334], [-4.718, -6.356, 2.3], [0.0, -3.632, 2.3], [-1.573, -6.356, 2.3], [-3.145, -3.632, 2.3], [-4.718, -0.908, 2.3], [-1.573, -0.908, 2.3], [-3.145, -5.448, 2.872], [-4.718, -2.724, 2.872], [0.0, -5.448, 2.872], [-1.573, -2.724, 2.872], [-1.573, -8.172, 2.872], [0.0, 0.0, 2.872], [-3.145, -5.445, 4.771], [-4.719, -2.723, 4.774], [0.0, -5.445, 4.769], [-1.577, -2.724, 4.774], [-1.573, -8.173, 4.77], [-0.004, 0.0, 4.768], [-4.718, -6.355, 5.419], [-0.002, -3.63, 5.422], [-1.571, -6.356, 5.419], [-3.148, -3.632, 5.428], [-4.722, -0.904, 5.423], [-1.573, -0.908, 5.425], [-4.714, -6.356, 7.388], [-1.565, -6.36, 7.388], [-4.724, -0.899, 7.396], [-0.002, -3.629, 7.402], [-1.571, -0.912, 7.407], [-3.151, -3.635, 7.419], [-1.573, -2.725, 7.949], [0.005, -5.452, 7.944], [-4.728, -2.705, 7.949], [-3.137, -5.469, 7.95], [-1.576, -8.172, 7.953], [-4.72, -8.16, 7.963], [0.017, -5.449, 9.84], [-3.15, -0.005, 9.851], [-3.118, -5.494, 9.861], [-4.736, -2.677, 9.866], [1.562, -8.136, 9.877], [-1.571, -2.728, 9.869], [-3.204, -3.673, 10.411], [-1.573, -0.864, 10.506], [0.045, -3.662, 10.497], [-1.511, -6.379, 10.569], [-4.712, -6.323, 10.576], [-4.724, -0.84, 10.592], [-1.672, -2.831, 11.982], [-4.753, -5.833, 13.014], [-0.986, -6.909, 13.016], [-4.884, -0.097, 13.033], [0.178, -3.473, 13.128], [-2.254, -4.626, 13.138], [-3.534, -2.317, 13.145], [-1.142, -1.081, 13.162], [-2.854, -6.399, 14.45], [1.009, -7.562, 14.497], [-4.202, -4.078, 14.525], [-0.341, -5.258, 14.558], [-3.055, -0.52, 14.562], [-5.484, -1.728, 14.589], [-1.696, -2.889, 14.593], [-2.277, -4.669, 15.866], [-4.736, -5.822, 15.875], [-3.383, -8.116, 15.875], [-0.901, -6.98, 15.885], [-3.599, -2.312, 15.887], [-1.113, -1.129, 15.892], [0.203, -3.485, 15.895], [-4.726, -5.821, 18.211], [-2.263, -4.662, 18.206], [0.216, -3.488, 18.218], [-3.38, -8.147, 18.212], [-0.91, -6.993, 18.216], [-3.605, -2.32, 18.217], [-1.131, -1.147, 18.218], [-2.818, -6.403, 19.594], [-0.35, -5.24, 19.582], [-4.164, -4.071, 19.6], [-3.042, -0.567, 19.6], [1.007, -7.569, 19.589], [-1.698, -2.906, 19.587], [-5.508, -1.731, 19.591], [-4.73, -5.824, 20.969], [-2.259, -4.658, 20.981], [0.209, -3.491, 20.948], [-3.376, -8.145, 20.981], [-0.91, -6.979, 20.97], [-3.604, -2.317, 20.994], [-1.131, -1.143, 20.95]]}, "structure_relaxed_in_r2scan": {"lattice_angstrom": [[-6.291, 0.0, 0.0], [1.573, -8.172, 0.0], [0.344, -3.667, 38.417]], "species": ["Si", "Si", "Si", "Si", "Si", "Si", "Si", "Fe", "Fe", "Fe", "Fe", "Fe", "Fe", "Fe", "Si", "Si", "Si", "Si", "Si", "Si", "N", "N", "N", "N", "N", "N", "Ga", "Ga", "Ga", "Ga", "Ga", "Ga", "N", "N", "N", "N", "N", "N", "Al", "Al", "Al", "Al", "Al", "Al", "N", "N", "N", "N", "N", "N", "Ga", "Ga", "Ga", "Ga", "Ga", "Ga", "N", "N", "N", "N", "N", "N", "Al", "Al", "Al", "Al", "Al", "Al", "N", "N", "N", "N", "N", "N", "Ga", "Ga", "Ga", "Ga", "Ga", "Ga", "N", "N", "N", "N", "N", "N", "Al", "Al", "Al", "Al", "Al", "Al", "N", "N", "N", "N", "N", "N", "Ga", "Ga", "Ga", "Ga", "Ga", "Ga", "N", "N", "N", "N", "N", "N", "Al", "Al", "Al", "Al", "Al", "Al", "N", "N", "N", "N", "N", "N", "Ga", "Ga", "Ga", "Ga", "Ga", "Ga", "Fe", "Si", "Si", "Si", "Si", "Si", "Si", "Si", "Fe", "Fe", "Fe", "Fe", "Fe", "Fe", "Fe", "Si", "Si", "Si", "Si", "Si", "Si", "Si", "Si", "Si", "Si", "Si", "Si", "Si", "Si", "Fe", "Fe", "Fe", "Fe", "Fe", "Fe", "Fe", "Si", "Si", "Si", "Si", "Si", "Si", "Si"], "cartesian_positions_angstrom": [[1.413, -8.002, -15.089], [0.115, -5.654, -15.091], [-5.095, -2.164, -15.066], [-1.232, -3.311, -15.063], [-3.711, -4.462, -15.042], [-2.611, -1.02, -15.041], [-2.375, -6.826, -15.015], [-4.339, -6.238, -13.743], [-0.417, -7.416, -13.737], [-4.564, -0.45, -13.742], [-1.764, -5.029, -13.736], [0.647, -3.896, -13.675], [-0.685, -1.578, -13.653], [-3.168, -2.742, -13.522], [0.03, -5.638, -12.39], [1.544, -8.004, -12.373], [-1.35, -3.184, -12.312], [-4.994, -2.305, -12.309], [-3.446, -4.873, -12.321], [-2.9, -0.618, -12.319], [-0.002, -5.499, -10.552], [-4.697, -8.119, -10.527], [-3.081, -0.13, -10.541], [-3.224, -5.332, -10.54], [-1.507, -2.828, -10.501], [-4.796, -2.629, -10.491], [-1.614, -6.384, -10.004], [-1.482, -0.964, -9.85], [-4.724, -6.333, -9.838], [-3.168, -3.541, -9.835], [0.037, -3.696, -9.809], [-4.714, -0.853, -9.807], [-1.59, -6.365, -7.986], [-1.55, -0.923, -7.903], [-4.723, -6.356, -7.895], [-3.153, -3.609, -7.892], [0.01, -3.651, -7.874], [-4.719, -0.896, -7.874], [-3.144, -5.445, -7.336], [-1.562, -8.165, -7.332], [-0.017, -5.467, -7.322], [-1.566, -2.729, -7.299], [1.576, -8.166, -7.294], [-4.721, -2.718, -7.289], [-3.142, -5.447, -5.445], [-4.719, -2.722, -5.415], [-0.008, -5.455, -5.436], [-1.571, -2.724, -5.422], [-1.566, -8.168, -5.443], [0.001, 0.003, -5.418], [-4.718, -6.35, -4.754], [-0.001, -3.637, -4.75], [-1.576, -6.357, -4.75], [-3.144, -3.634, -4.75], [-4.712, -0.902, -4.75], [-1.572, -0.906, -4.749], [-4.718, -6.356, -2.798], [0.0, -3.632, -2.798], [-1.573, -6.356, -2.798], [-3.145, -3.632, -2.798], [-4.718, -0.908, -2.798], [-1.573, -0.908, -2.798], [-3.145, -5.448, -2.226], [-4.718, -2.724, -2.226], [0.0, -5.448, -2.226], [-1.573, -2.724, -2.226], [-1.573, -8.172, -2.226], [0.0, 0.0, -2.226], [-3.145, -5.448, -0.334], [-4.718, -2.724, -0.334], [0.0, -5.448, -0.334], [-1.573, -2.724, -0.334], [-1.573, -8.172, -0.334], [0.0, 0.0, -0.334], [-4.718, -6.356, 0.334], [0.0, -3.632, 0.334], [-1.573, -6.356, 0.334], [-3.145, -3.632, 0.334], [-4.718, -0.908, 0.334], [-1.573, -0.908, 0.334], [-4.718, -6.356, 2.3], [0.0, -3.632, 2.3], [-1.573, -6.356, 2.3], [-3.145, -3.632, 2.3], [-4.718, -0.908, 2.3], [-1.573, -0.908, 2.3], [-3.145, -5.448, 2.872], [-4.718, -2.724, 2.872], [0.0, -5.448, 2.872], [-1.573, -2.724, 2.872], [-1.573, -8.172, 2.872], [0.0, 0.0, 2.872], [-3.144, -5.443, 4.756], [-4.718, -2.721, 4.76], [0.002, -5.443, 4.756], [-1.576, -2.723, 4.76], [-1.572, -8.172, 4.757], [-0.002, 0.002, 4.754], [-4.716, -6.353, 5.425], [-0.001, -3.627, 5.432], [-1.57, -6.354, 5.425], [-3.148, -3.631, 5.439], [-4.721, -0.902, 5.43], [-1.572, -0.906, 5.434], [-4.713, -6.351, 7.371], [-1.564, -6.357, 7.372], [-4.725, -0.895, 7.382], [-0.002, -3.623, 7.388], [-1.57, -0.91, 7.389], [-3.153, -3.632, 7.404], [-1.575, -2.722, 7.972], [0.006, -5.447, 7.958], [-4.727, -2.699, 7.972], [-3.135, -5.467, 7.971], [-1.573, -8.17, 7.967], [-4.721, -8.154, 7.98], [0.024, -5.435, 9.83], [-3.139, -0.004, 9.84], [-3.105, -5.494, 9.859], [-4.729, -2.663, 9.873], [1.56, -8.121, 9.867], [-1.572, -2.727, 9.861], [-3.204, -3.678, 10.453], [-1.564, -0.869, 10.526], [0.044, -3.65, 10.512], [-1.493, -6.382, 10.61], [-4.71, -6.308, 10.619], [-4.723, -0.809, 10.632], [-1.675, -2.84, 11.973], [-4.766, -5.855, 13.049], [-0.987, -6.924, 13.039], [-4.89, -0.096, 13.063], [0.178, -3.491, 13.156], [-2.26, -4.641, 13.149], [-3.545, -2.312, 13.168], [-1.151, -1.083, 13.167], [-2.855, -6.399, 14.461], [1.028, -7.587, 14.503], [-4.212, -4.08, 14.507], [-0.346, -5.274, 14.568], [-3.041, -0.522, 14.567], [-5.481, -1.749, 14.595], [-1.701, -2.9, 14.604], [-2.275, -4.68, 15.901], [-4.723, -5.828, 15.897], [-3.382, -8.136, 15.905], [-0.894, -6.992, 15.922], [-3.602, -2.324, 15.915], [-1.117, -1.138, 15.92], [0.206, -3.5, 15.922], [-4.728, -5.817, 18.242], [-2.264, -4.66, 18.241], [0.215, -3.491, 18.252], [-3.38, -8.156, 18.245], [-0.908, -6.996, 18.252], [-3.606, -2.321, 18.252], [-1.134, -1.149, 18.252], [-2.821, -6.405, 19.629], [-0.352, -5.243, 19.625], [-4.17, -4.071, 19.646], [-3.043, -0.571, 19.643], [1.007, -7.57, 19.632], [-1.7, -2.91, 19.627], [-5.516, -1.733, 19.634], [-4.728, -5.828, 21.014], [-2.258, -4.662, 21.028], [0.208, -3.494, 21.005], [-3.376, -8.149, 21.026], [-0.908, -6.984, 21.014], [-3.609, -2.321, 21.045], [-1.134, -1.15, 21.002]]}}], "notes_on_the_results": {"notes": ["the search could add or remove atoms at the chemical potentials given, as if from a reservoir, and the interface energy includes what that gained; had the two crystals been their only source, with pure elements left over or the alloy's proportions shifted, the same cells would give 1.19 J/m², or less if those elements reacted in turn"]}, "run_times": ["structure search with the learned potential PET-MAD, 3 runs (144 to 197 atoms): 585 to 689 s each on 16 vCPUs (Intel Xeon).", "r²SCAN relaxation in our DFT code, 3 runs (144 to 197 atoms): 206 to 389 s each on 16 vCPUs (AMD EPYC).", "r²SCAN single point in our DFT code (144 atoms): 1,457 s on 16 vCPUs (Intel Xeon).", "r²SCAN single point in our DFT code, 2 runs (171 to 197 atoms): 135 to 137 s each on 16 vCPUs (AMD EPYC)."]}